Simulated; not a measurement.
{"formula": "La2S3", "space_group": "Pnma", "property": "point defect", "of": {"defect": "interstitial La"}, "method": {"name": "HSE06 supercell at one k-point, with the atoms held where r²SCAN+rVV10 left them after a search in PBEsol, and corrected for its size", "program": "VASP 6.6.1, with our DFT code for the band gap and the permittivities, and pydefect 0.10.1 for the correction"}, "notes": ["Charges from +3 to +1 were calculated, in a supercell of 80 atoms whose images lie 11.2 Å apart. There, at one mean-value k-point, away from Γ, VASP relaxed eight defect structures with PBEsol, and then, with r²SCAN+rVV10, the best at each charge that the defect held. A relaxation stops, often at its first step in the second functional, once it is predicted to gain under 4 meV more in the first or 8 meV in the second, and that gain is counted. One that runs out of steps may have up to 50 meV left. The size correction (after Kumagai and Oba) uses a static permittivity of 18 to 20 by axis.", "Only its likeliest places were calculated, so a lower one may have been missed. Only the nearest neighbours are listed, so longer bonds may be left out.", "A shallow level's depth isn't the hybrid's own, since the model takes its mass and permittivity from the study in r²SCAN.", "The remaining notes are on the crystal's structure and ground state.", "The gap in r²SCAN+rVV10 is typically 20 to 30% too narrow, by our tests."], "caution": "Some of these results are doubtful; see the notes after them.", "values": {"host_band_gap_eV": 1.73, "stable_charges": [3, 2, 1, 0], "further_charges_may_be_stable": true, "transition_levels": [{"charges": "+3/+2", "above_valence_band_eV": 1.56, "below_conduction_band_eV": 0.17, "kind": "shallow donor"}, {"charges": "+2/+1", "above_valence_band_eV": 1.65, "below_conduction_band_eV": 0.08, "kind": "shallow donor"}, {"charges": "+1/0", "above_valence_band_eV": 1.71, "below_conduction_band_eV": 0.02, "kind": "shallow donor"}]}, "structure": {"cell": {"a": 7.587, "b": 4.15, "c": 15.844}, "sites": [["La", "4c", 0.145, 0.25, 0.2045], ["La", "4c", 0.2645, 0.25, 0.9558], ["S", "4c", 0.0103, 0.25, 0.3903], ["S", "4c", 0.1462, 0.25, 0.7802], ["S", "4c", 0.3714, 0.25, 0.567]], "relaxed_in": "r²SCAN+rVV10", "starting_structure": "a measured one from the Crystallography Open Database"}, "ground_state": {"method": "r²SCAN+rVV10", "program": "our DFT code", "energy_above_hull_meV_per_atom": 0, "magnetic_order": "none"}, "notes_on_the_results": {"notes": ["VASP then ran HSE06 on two of the defect's structures and on the perfect cell, with the atoms held. Those are the states that were stable in r²SCAN or might become so, with any other spin that lay lowest in PBEsol but that neither of the two could hold, and the hybrid hasn't tested any other charge. The valence-band top is the perfect cell's highest level, moved by r²SCAN's step from its k-point to the true top, and the gap of 1.7 eV is HSE06's by our DFT code.", "As the Fermi level rises through the gap, the defect's charge goes from +3 to +2, then +1, then 0. (+3/+2) is shallow: no deeper state of its electron was found, and a hydrogen-like model with a calculated band mass of 0.49 free-electron masses binds it by roughly 0.17 eV. (+2/+1) is shallow: no deeper state of its electron was found, and a hydrogen-like model with a calculated band mass of 0.49 free-electron masses binds it by roughly 0.076 eV. (+1/0) is shallow: no supercell had that charge, and a hydrogen-like model with a calculated band mass of 0.49 free-electron masses binds it by roughly 0.019 eV. No negative state was found to be stable in the gap.", "Counting from the valence-band top, the study from r²SCAN+rVV10's energies, in the same gap, has (+3/+2) shallow, about 0.17 eV from the conduction-band bottom by a hydrogen-like model; (+2/+1) shallow, about 0.076 eV from the conduction-band bottom by a hydrogen-like model; (+1/0) shallow, about 0.019 eV from the conduction-band bottom by a hydrogen-like model.", "At a charge of +3, it has 6 S at 2.61 to 3.11 Å and 1 La at 3.10 Å, and one La atom has moved 0.7 Å away from it.", "In HSE06 some of the charge is in a band at a charge of +2, so that state is left out.", "Where La has a partly filled d or f shell, its levels are less sure, since its structures and spins come from semilocal functionals, and a hybrid too can misplace such a shell. Much of the conduction-band bottom lies on La, whose 4f levels r²SCAN+rVV10 misplaces, so the defect's levels are less sure than usual. No run was made at a charge of 0, so a deeper state there isn't ruled out. No run was made at a negative charge, since the search stops where PBEsol shows no level of the defect's own for more electrons, so such a state isn't ruled out.", "These further numbers aren't settled. A state at a charge of +2 isn't counted, since some of the charge is in a band. If it is counted, then by HSE06's own states, at +3 and +2, (+3/+2) lies 0.02 eV inside the conduction band. The energy of so spread an electron depends on the cell. At its one k-point, the perfect crystal's lowest empty level lies 0.45 eV above the conduction-band bottom, and the electron gains up to 0.07 eV by exchange with itself.", "The remaining notes are on the crystal's structure and ground state.", "Learned potentials relaxed some other structures of this formula and put them higher, and DFT didn't calculate them, so one may still be lower."], "on_the_method": {"known_error": "This sort of defect wasn't checked systematically, but donors' levels deeper than 0.1 eV were 0.3 eV from measured ones on average, and anion vacancies' 0.5 eV."}}, "run_times": {"this_property": ["Our DFT code, r²SCAN single point, 2 runs (20 atoms): 29 s (24 k-points) and 52 s (80 k-points) on 4 vCPUs (AMD EPYC).", "Our DFT code, r²SCAN single point with band energies (20 atoms, 24 k-points, bands at 44 k-points): 15 s on 16 vCPUs (AMD EPYC).", "Our DFT code, r²SCAN single point with band energies (20 atoms, 24 k-points, bands at 4 k-points): 21 s on 4 vCPUs (AMD EPYC).", "Our DFT code, HSE06 single point with band energies (20 atoms, 30 k-points, bands at 1 k-point): 2.1 min on 32 vCPUs (AMD EPYC).", "Our DFT code, r²SCAN single point with band energies (20 atoms, 40 k-points, bands at 4 k-points): 22 s on 4 vCPUs (AMD EPYC).", "Our DFT code, r²SCAN DFPT Γ-point phonons, permittivity and Born charges with their ground state (20 atoms, 40 k-points, further k-points of its own for the field's response): 1.7 min on 16 vCPUs (AMD EPYC).", "pydefect, finite-size charge corrections, 11 runs: 2 to 3 s each on 4 vCPUs, summing to 25 s.", "Its runs, timed or not, include those on the perfect crystal, and the semilocal search for the defect's structures."]}}